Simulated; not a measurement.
{"formula": "Y2AgAuSe4", "space_group": "P-6m2", "property": "effective masses", "method": {"name": "r²SCAN+rVV10 without spin–orbit coupling or phonons, as the bare bands' conductivity masses, averaged over each edge's carriers at 300 K", "program": "The DFT code and BoltzTraP2 26.3.1", "known_error": "In our tests against HSE06 with spin–orbit coupling, r²SCAN's mean masses were 8% off for the electrons of 12 semiconductors and 13% off for the holes of nine, which were mostly too light."}, "notes": ["A carrier's mass is the harmonic mean over directions.", "The distance to the next band is the least at one k-point, among the states within 0.1 eV of the edge.", "Spin–orbit coupling on its heavy atoms can change the masses markedly.", "Spin–orbit coupling splits a degenerate valence top, and can make the holes' density-of-states mass lighter.", "The remaining notes are on the crystal's structure and ground state.", "r²SCAN+rVV10 puts Cu's and Ag's filled d levels too high, so such a compound's gap is typically 0.6 to 1.1 eV too narrow, and can close.", "With spin–orbit coupling a gap in r²SCAN+rVV10 is usually too narrow, so it needn't be nearer the real one than the gap without."], "caution": "Some of these results are doubtful; see the notes after them.", "values": {"electron_mass_mₑ": 0.49, "electron_masses_by_direction_mₑ": {"in the ab plane": 0.91, "along c": 0.26}, "electron_density_of_states_mass_mₑ": 1.2, "effective_density_of_conduction_states_at_300_K_per_cm3": 3.2e+19, "conduction_bottom_at": "Γ", "distance_to_the_next_conduction_band_eV": 0.46, "hole_mass_mₑ": 0.59, "hole_masses_by_direction_mₑ": {"in the ab plane": 0.59, "along c": 0.6}, "hole_density_of_states_mass_mₑ": 0.91, "effective_density_of_valence_states_at_300_K_per_cm3": 2.2e+19, "valence_top_at": "Γ", "distance_to_the_next_valence_band_eV": 0.0}, "structure": {"cell": {"a": 4.192, "c": 15.698}, "sites": [["Ag", "1a", 0, 0, 0], ["Y", "2h", "1/3", "2/3", 0.2522], ["Au", "1f", "2/3", "1/3", 0.5], ["Se", "2g", 0, 0, 0.1561], ["Se", "2i", "2/3", "1/3", 0.3474]], "relaxed_in": "r²SCAN+rVV10", "starting_structure": "a calculated one from the Open Quantum Materials Database"}, "ground_state": {"method": "r²SCAN+rVV10", "program": "dft", "energy_above_hull_meV_per_atom": 136, "magnetic_order": "none"}, "notes_on_the_results": {"notes": ["Two bands meet at the valence top, to within 5 meV.", "HSE06 puts the conduction bottom at M, so the electrons' masses may differ from these."]}, "run_times": {"this_property": ["r²SCAN+rVV10 single point with band energies (8 atoms, 72 k-points, bands at 28 k-points): 17 s on 4 vCPUs (AMD EPYC).", "r²SCAN+rVV10 single point with band energies, 5 runs (8 atoms, 72 k-points): from 14 s (bands at 90 k-points) to 26 s (bands at 320 k-points) on 16 vCPUs (AMD EPYC), summing to 96 s.", "BoltzTraP2, band interpolation and Boltzmann transport (8 atoms, 6 bands, 451 irreducible k-points): 31 s on 4 vCPUs (AMD EPYC).", "Together these used 29 vCPU-minutes."]}}